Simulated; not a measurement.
{"formula": "SrBiCuS3", "space_group": "P2_1/m", "property": "effective masses", "method": {"name": "r²SCAN without spin–orbit coupling or phonons, as the bare bands' conductivity masses, averaged over each edge's carriers at 300 K", "program": "The DFT code and BoltzTraP2 26.3.1", "known_error": "Without spin–orbit coupling, masses in compounds of Tl, Pb, Bi, Po or At can be far off, and in our tests on two lead chalcogenides were about four times the measured ones or more."}, "notes": ["A carrier's mass is the harmonic mean over directions.", "The distance to the next band is the least at one k-point, among the states within 0.1 eV of the edge.", "Spin–orbit coupling on its heavy atoms can change the masses markedly.", "Values are capped at 50 mₑ. A heavier mass is only rough, and the interpolation's noise can make it far too light.", "Coordinates of k are in the reciprocal axes of the conventional cell.", "The remaining notes are on the crystal's structure and ground state.", "The ground state's two gaps alone don't show whether spin–orbit coupling has inverted the bands.", "r²SCAN puts Cu's and Ag's filled d levels too high, so such a compound's gap is typically 0.6 to 1.1 eV too narrow, and can close.", "With spin–orbit coupling a gap in r²SCAN is usually too narrow, unless the bands are inverted, so it needn't be nearer the real one than the gap without."], "caution": "The crystal's structure or ground state is in some doubt; see the notes after the results.", "structure": {"cell": {"a": 8.471, "b": 3.974, "c": 8.665, "beta": 102.6}, "sites": [["Sr", "2e", 0.178, 0.25, 0.2358], ["Bi", "2e", 0.6661, 0.25, 0.1688], ["Cu", "2e", 0.08, 0.25, 0.5825], ["S", "2e", 0.1057, 0.25, 0.8637], ["S", "2e", 0.5728, 0.25, 0.8331], ["S", "2e", 0.7949, 0.25, 0.4936]], "relaxed_in": "r²SCAN", "starting_structure": "a calculated one from the Alexandria database"}, "values": {"electron_mass_mₑ": 0.51, "electron_masses_by_direction_mₑ": {"along b": 0.22, "along a": 0.79, "normal to the ab plane": 16}, "electron_density_of_states_mass_mₑ": 1.3, "effective_density_of_conduction_states_at_300_K_per_cm3": 3.7e+19, "conduction_bottom_at": "zone-boundary point k = (0.5, 0, −0.5)", "distance_to_the_next_conduction_band_eV": 0.34, "hole_mass_mₑ": 1.6, "hole_masses_by_direction_mₑ": {"along b": 0.54, "at 10° from c": "over 50", "at 10° from the normal to the bc plane": "over 50"}, "hole_density_of_states_mass_mₑ": 5.2, "effective_density_of_valence_states_at_300_K_per_cm3": 3e+20, "valence_top_at": "zone-boundary point k = (0, 0, 0.5)", "distance_to_the_next_valence_band_eV": 0.13}, "ground_state": {"method": "r²SCAN", "program": "dft", "energy_above_hull_meV_per_atom": 15, "magnetic_order": "none"}, "notes_on_the_results": {"notes": ["Holes, whose edge lies at the zone-boundary point k = (0, 0, 0.5): 0.54 mₑ along b, 71 at 10° from c and 160 at 10° from the normal to the bc plane, with a harmonic mean of 1.59. Their density-of-states mass, with all bands and valleys, is 5.21 mₑ. At the edge's own wavevector, the next band lies 0.27 eV lower. Among the states within 0.1 eV of the edge, that vertical distance falls to about 0.13 eV.", "The remaining notes are on the crystal's structure and ground state.", "The crystal lies 15 meV per atom above another structure of this formula, one built by analogy with a form of SrLaCuS₃, in space group Pnma."]}, "run_times": {"this_property": ["r²SCAN single point with band energies, 2 runs (12 atoms, 36 k-points): 10 s (bands at 1 k-point) and 22 s (bands at 56 k-points) on 4 vCPUs (AMD EPYC).", "r²SCAN single point with band energies, 5 runs (12 atoms, 36 k-points): from 8 s (bands at 185 k-points) to 18 s (bands at 320 k-points) on 16 vCPUs (AMD EPYC), summing to 70 s.", "BoltzTraP2, band interpolation and Boltzmann transport (12 atoms, 4 bands, 727 irreducible k-points): 24 s on 4 vCPUs (AMD EPYC).", "Together these used 22 vCPU-minutes."]}}